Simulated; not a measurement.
{"formula": "WMo3Se8", "space_group": "P-6m2", "property": "refractive index and optical absorption", "method": {"name": "r²SCAN+rVV10 by independent particles, moved to HSE06's gap, without excitons, local fields, phonons or spin–orbit coupling", "program": "dft", "known_error": "In our tests on 54 crystals with direct gaps over 1.2 eV, it missed the refractive index measured below the gap by 3% on average, while Abbe numbers were about a quarter too high, and absorption near the edge was often only half the measured."}, "notes": ["Local fields would lower the index and the absorption most for light polarised perpendicular to its layers. In our tests on four layered semiconductors, that index less the one within the layers was 0.2 to 0.6 too high, so a large birefringence may be half the real one, and a small one many times too small or of the wrong sign. If p, d or f levels of W form a band edge, spin–orbit coupling mixes them, which can brighten a weak or forbidden transition, though not one that parity forbids, and can shrink the spread between polarisations.", "The onsets share the error of HSE06's gap. In our tests on 150 semiconductors to which it gave 1 to 4 eV, HSE06 missed the measured gap by 0.3 eV on average, and was up to about 1 eV too narrow in ionic ones."], "caution": "Some of these results are doubtful; see the notes after them.", "values": {"refractive_index_at_long_wavelengths": 3.57, "electronic_permittivity": 12.7, "refractive_index_at_589_nm": 4.32, "refractive_index_at_589_nm_by_polarisation": {"across c": 4.73, "along c": 3.39}, "birefringence_at_long_wavelengths": 0.732, "birefringence_at_589_nm": 1.346, "abbe_number": null, "onset_of_direct_absorption_at_1_per_μm_eV": 1.83, "onset_above_band_gap_eV": 0.45, "onset_of_direct_absorption_at_10_per_μm_eV": 1.98, "direct_absorption_at_589_nm_per_μm": 13, "efficiency_of_an_ideal_solar_cell_0.5_μm_thick_by_direct_absorption_percent": 19.7}, "structure": {"cell": {"a": 3.304, "c": 26.215}, "sites": [["W", "1a", 0, 0, 0], ["Mo", "1b", 0, 0, 0.5], ["Mo", "2h", "1/3", "2/3", 0.2502], ["Se", "2g", 0, 0, 0.187], ["Se", "2g", 0, 0, 0.3135], ["Se", "2h", "1/3", "2/3", 0.0635], ["Se", "2h", "1/3", "2/3", 0.4368]], "relaxed_in": "r²SCAN+rVV10", "starting_structure": "an ordered model of a disordered alloy, made by putting other elements into a structure from the Materials Project or the Crystallography Open Database and relaxing it with the learned potential PET-OMat"}, "ground_state": {"method": "r²SCAN+rVV10", "program": "dft", "energy_above_hull_meV_per_atom": 0, "magnetic_order": "none"}, "notes_on_the_results": {"notes": ["Every transition is moved up by 0.32 eV, which makes the least direct gap 1.69 eV, as in HSE06. The band gap in HSE06 is 1.38 eV, and without phonons nothing is absorbed between the two.", "The transition across r²SCAN+rVV10's least direct gap, at K, is weak: its Kane energy 2|p|²/m is 0.26 eV, as a mean over polarisations (0.39 across c and 0.00 along c). That is summed over the 3 transitions within about 0.03 eV of the lowest. The first transition at that point whose mean Kane energy is 1 eV or more lies 0.19 eV higher.", "Some polarisation reaches 1 per μm at 1.82 eV, and at 2.51 eV all of them do, a spread of 0.69 eV. By axis, it is first reached at 1.82 eV across c and 2.51 eV along c.", "Up to 9 eV, the mean ε₂, smoothed, has peaks of 18 at 3.3 eV and 15 at 5.0 eV.", "Light of 589 nm lies above the direct gap, so the index there is the real part of a complex one, which we haven't tested and which can change fast with the wavelength. The mean index rises by 0.3013 from 656 to 486 nm, for an Abbe number of 11.0, which doesn't count, since the crystal absorbs at or near those wavelengths.", "Sunlight (AM1.5G) offers 33.8 mA/cm² above the band gap of 1.38 eV, of which a film 500 nm thick on a mirror, with no reflection at its front, absorbs 20.1 by direct transitions. With only the radiative loss of a perfect absorber with that gap, a film's efficiency would be 19.7%. With so indirect a gap a real film also absorbs with a phonon's help, as silicon does, and could be far more efficient.", "Spin–orbit coupling, which is left out, narrows the least direct gap by 0.32 eV, and may move the onsets by as much. A solar cell's efficiency could be far from this one.", "The remaining notes are on the crystal's structure and ground state.", "At its size, the gap in r²SCAN+rVV10 is typically 20 to 40% too narrow, by our tests, and can be under half the real one."]}, "run_times": {"this_property": ["HSE06 single point with band energies (12 atoms, 64 k-points, bands at 4 k-points): 43 s on 16 vCPUs (AMD EPYC).", "HSE06 single point (12 atoms, 64 k-points): 29 s on 16 vCPUs (AMD EPYC).", "r²SCAN+rVV10 single point with independent-particle optics, 2 runs (12 atoms, 242 k-points): 78 s (1 k-point for the optics, 38 empty bands) and 8.8 min (68 empty bands) on 4 vCPUs.", "Together these used 60 vCPU-minutes."]}}